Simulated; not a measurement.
{"material": "amorphous SiO₂/largely crystalline HfO₂ with an oxide layer of 50% Dy and 50% W", "family": "dipole layers between amorphous silica and largely crystalline hafnia", "design": {"dopant": "Dy", "codopant": "W", "share": 50}, "added_cations_1e14_per_cm2": {"Dy": 3.63, "W": 3.63}, "method": "Learned potentials made this structure. NEP89 quenched the two films, and PET-MAD relaxed them, and then, with every mass set to 25 u, melted the middle of the stack at 5000 K, held it at 3200 K for 4.5 ps, cooled it to 1400 K in 9 ps and then to 100 K, and relaxed it. r²SCAN in our DFT code at 500 eV (PAW, Γ point, dipole correction) then relaxed it for up to 12 steps, towards 0.12 eV/Å. Atoms tagged 0 stayed where the potentials put them, and those tagged 2 moved as one body. The undoped stacks' and crystalline oxides' values were calculated beforehand in our DFT code, with the same PAW files. A threshold shift is the vacuum step of a blank, which is the same stack with a layer of HfO₂, less this stack's. The learned potential is poor for open 4f shells, so it melted Y in place of Dy, and only the DFT relaxation tells the two apart. There Dy is trivalent, with its 4f electrons held in the core, so their levels are left out of the gap.", "check_against_measurements": "This method missed its check: for six elements, differences between mean shifts were 0.32 V off, where 0.25 was allowed and predicting no change gives 0.44. That supports a large change's direction, and not its size. The other quantities are unchecked. Measured with Dy alone, in other stacks: about −0.25 V from a 1 nm cap, of which an unknown share reached the interface (Van Elshocht et al., Journal of Vacuum Science and Technology B 27, 209, 2009). No measured shift was compared for W.", "limits": "There is no silicon channel, gate metal or fixed charge, and the layer was put at the interface by hand. The potentials have no explicit long-range electrostatics. PET-MAD's energies favour large dipoles more than r²SCAN's do, so it probably exaggerates differences between layers. The slab's free faces can set its gap. The melt's height is fixed by an assumed volume for each oxide, which the added thickness mostly repeats.", "note": "This is one small glass. Its step scatters from glass to glass by 0.6 to 1.2 V, depending on the layer, so only the mean of many is a prediction. A state's shares are as our DFT code divides it among the atoms, and another division would give other shares.", "caution": "Some of these results are doubtful; see the notes after them.", "zero_of_the_shifts": "The blank only adds HfO₂ to HfO₂, which should shift nothing, yet its vacuum step lies 0.26 ± 0.05 V from that of the stack with no layer, for an unknown cause. So the zero of these shifts is unsure by about that much, and those from the blank were mostly more negative than the measured ones.", "threshold_shift_of_all_cells_V": {"mean": -0.297, "standard_error": 0.073, "cells": 128, "mean_from_the_stack_with_no_layer": -0.032}, "r2SCAN": {"vacuum_step_hafnia_less_silica_eV": -2.557, "slab_gap_eV": 2.789, "highest_filled_state_shares": {"Si": 0.03, "O": 0.96, "Hf": 0.0, "Dy": 0.01, "W": 0.0}, "lowest_empty_state_shares": {"Si": 0.0, "O": 0.38, "Hf": 0.08, "Dy": 0.0, "W": 0.54}, "threshold_shift_V": 1.013, "largest_force_left_eV_per_angstrom": 0.21, "dopants": {"Dy": {"effective_coordination_number": 5.41, "oxygen_bond_angstrom": 2.274, "share_of_its_oxygens_on_Si": 0.2, "share_of_its_oxygens_on_Hf": 0.72}, "W": {"effective_coordination_number": 4.64, "oxygen_bond_angstrom": 1.851, "share_of_its_oxygens_on_Si": 0.05, "share_of_its_oxygens_on_Hf": 0.76}}, "Si_O_Si_bridges": 45, "oxygens_on_one_Si": 6, "O_O_bonds": 0}, "structure_from_the_learned_potentials": {"cell_angstrom": [10.5, 10.5, 30.0], "elements": "Si O Si Si Si O O O O Si O O Si O O O O O Si O O Si O O Si Si O Si O Si O O O O Si O O Si O Si O O O Si Si O Si Si Si O Si O O O Si O O O O O O O O Si O O O O O Si O O Hf O Hf O O O O O O Hf O O O Hf Hf O Hf O O Hf Hf Hf O O Hf O Hf O O Hf Hf Hf O Hf O O O Hf O O Hf Hf Hf O O O O O O Hf O O Hf O O O O O O O O O O Hf O O Hf Hf O O O O O Dy Dy O Dy W W O O O O O O W O Dy O O O O O O O O O W", "tags": "00001001110001000001110011011001110110111000011011000011100110111100100022121212221221212222211121112112212222112212212112211122222111111211111111111111111111111111111111", "positions_angstrom": [[8.664, 9.329, 6.256], [10.185, 8.838, 6.195], [7.684, 6.596, 6.109], [7.259, 2.282, 8.534], [7.925, 8.577, 11.692], [2.057, 10.131, 6.177], [5.978, 1.662, 7.741], [2.767, 5.321, 11.101], [4.451, 6.888, 12.335], [2.868, 2.354, 9.14], [9.453, 3.037, 5.262], [3.985, 9.291, 7.652], [4.941, 5.082, 6.282], [10.082, 10.402, 9.607], [10.035, 4.465, 7.511], [1.264, 8.725, 8.24], [8.048, 9.364, 7.776], [1.68, 3.224, 8.308], [7.469, 8.053, 8.575], [3.511, 10.387, 12.547], [3.715, 7.333, 9.725], [3.314, 0.034, 10.957], [6.226, 5.941, 5.766], [8.746, 0.332, 5.645], [5.325, 4.374, 9.182], [4.052, 6.266, 10.904], [8.416, 2.32, 7.419], [8.957, 0.661, 10.517], [4.171, 3.275, 9.264], [5.539, 1.998, 6.195], [4.389, 0.881, 5.924], [0.575, 6.144, 12.353], [0.177, 8.023, 10.606], [7.716, 1.244, 9.667], [3.386, 0.126, 6.966], [2.893, 1.609, 10.598], [0.449, 5.088, 9.892], [2.026, 5.938, 6.129], [8.349, 10.138, 11.618], [5.565, 7.45, 13.377], [6.807, 3.718, 9.108], [6.88, 1.986, 5.272], [7.811, 8.13, 5.507], [4.512, 8.522, 8.953], [0.859, 4.606, 8.425], [9.58, 1.953, 11.234], [10.113, 2.875, 12.432], [1.22, 8.806, 6.619], [1.194, 5.078, 11.332], [5.31, 5.349, 10.459], [9.922, 4.499, 5.882], [8.8, 5.603, 5.486], [1.813, 5.718, 7.73], [5.887, 7.891, 8.434], [0.145, 7.703, 12.214], [0.963, 3.614, 11.936], [6.541, 8.4, 12.507], [4.932, 5.23, 7.885], [3.539, 5.602, 5.663], [1.983, 9.745, 10.519], [0.206, 1.847, 13.565], [0.9, 5.006, 5.366], [4.522, 9.765, 10.092], [0.736, 9.236, 9.694], [7.818, 8.052, 10.148], [9.039, 7.765, 12.549], [4.967, 3.49, 5.971], [1.839, 7.519, 5.876], [7.244, 5.89, 17.227], [8.409, 1.913, 5.848], [7.998, 6.759, 7.723], [3.024, 1.074, 8.209], [6.236, 5.258, 23.212], [7.348, 3.508, 22.922], [2.197, 5.464, 19.556], [10.069, 0.005, 22.724], [8.589, 5.346, 20.794], [7.678, 1.759, 24.736], [6.005, 1.492, 21.092], [4.87, 1.755, 24.688], [10.068, 3.501, 22.72], [3.572, 0.005, 24.311], [8.739, 3.853, 18.888], [2.1, 0.004, 22.919], [7.349, 0.01, 22.923], [2.866, 8.573, 18.301], [0.984, 1.755, 23.201], [0.745, 8.612, 21.19], [0.986, 8.755, 23.204], [2.428, 8.756, 24.734], [2.427, 1.758, 24.727], [8.824, 3.505, 24.309], [0.986, 5.254, 23.202], [2.681, 1.371, 18.238], [5.66, 0.625, 15.374], [1.133, 7.327, 19.04], [6.237, 8.759, 23.21], [4.679, 8.216, 17.335], [10.021, 7.1, 20.57], [9.049, 3.878, 13.089], [4.82, 0.008, 22.728], [4.913, 6.976, 20.54], [5.739, 9.927, 17.146], [8.823, 0.007, 24.311], [7.68, 5.256, 24.738], [8.044, 8.022, 18.032], [10.122, 1.756, 24.681], [4.87, 5.257, 24.687], [2.098, 7.005, 22.92], [6.234, 1.758, 23.211], [9.824, 8.5, 17.172], [6.942, 8.428, 16.39], [3.572, 7.004, 24.312], [3.57, 3.505, 24.311], [7.263, 10.47, 20.184], [10.067, 7.004, 22.72], [4.87, 8.755, 24.684], [6.57, 3.526, 15.138], [2.427, 5.255, 24.733], [1.832, 7.848, 16.552], [3.552, 8.732, 20.278], [8.826, 7.006, 24.312], [7.68, 8.762, 24.738], [3.05, 3.773, 18.778], [9.605, 3.271, 20.668], [8.705, 1.409, 20.397], [4.819, 7.006, 22.727], [10.122, 5.253, 24.677], [4.819, 3.505, 22.729], [2.099, 3.507, 22.916], [10.122, 8.75, 24.68], [6.113, 4.056, 18.857], [4.082, 2.538, 16.738], [3.562, 5.369, 20.989], [1.377, 0.489, 15.429], [4.343, 10.478, 20.78], [6.109, 5.276, 20.984], [7.348, 7.009, 22.928], [5.605, 6.774, 16.147], [2.746, 4.193, 16.715], [0.662, 5.237, 20.899], [8.822, 8.829, 20.09], [6.719, 1.838, 17.468], [3.67, 6.69, 18.898], [1.361, 2.438, 17.222], [0.039, 10.478, 20.385], [8.42, 4.747, 14.872], [1.616, 10.284, 18.834], [2.658, 9.445, 14.209], [7.454, 5.171, 19.21], [0.324, 6.98, 17.116], [6.054, 8.962, 21.119], [4.67, 8.114, 14.587], [6.448, 6.358, 14.284], [0.67, 2.049, 20.947], [10.007, 6.114, 15.797], [3.369, 1.573, 20.146], [5.779, 2.264, 16.098], [9.342, 6.484, 18.634], [4.685, 3.471, 20.47], [1.309, 5.306, 17.572], [9.62, 2.879, 15.754], [7.548, 9.974, 18.245], [1.906, 3.515, 14.971], [3.621, 10.384, 17.272], [6.678, 7.039, 19.342], [5.426, 0.014, 19.116], [1.061, 8.563, 13.195], [4.17, 5.405, 16.217], [0.711, 2.172, 15.321]]}, "structure_after_r2SCAN": {"cell_angstrom": [10.5, 10.5, 30.0], "elements": "Si O Si Si Si O O O O Si O O Si O O O O O Si O O Si O O Si Si O Si O Si O O O O Si O O Si O Si O O O Si Si O Si Si Si O Si O O O Si O O O O O O O O Si O O O O O Si O O Hf O Hf O O O O O O Hf O O O Hf Hf O Hf O O Hf Hf Hf O O Hf O Hf O O Hf Hf Hf O Hf O O O Hf O O Hf Hf Hf O O O O O O Hf O O Hf O O O O O O O O O O Hf O O Hf Hf O O O O O Dy Dy O Dy W W O O O O O O W O Dy O O O O O O O O O W", "tags": "00001001110001000001110011011001110110111000011011000011100110111100100022121212221221212222211121112112212222112212212112211122222111111211111111111111111111111111111111", "positions_angstrom": [[8.664, 9.329, 6.256], [10.185, 8.838, 6.195], [7.684, 6.596, 6.109], [7.259, 2.282, 8.534], [7.987, 8.639, 11.656], [2.057, 10.131, 6.177], [5.978, 1.662, 7.741], [2.758, 5.357, 11.126], [4.439, 7.04, 12.205], [2.869, 2.359, 9.13], [9.453, 3.037, 5.262], [3.985, 9.291, 7.652], [4.941, 5.082, 6.282], [10.066, 10.341, 9.489], [10.035, 4.465, 7.511], [1.264, 8.725, 8.24], [8.048, 9.364, 7.776], [1.68, 3.224, 8.308], [7.469, 8.053, 8.575], [3.515, 10.424, 12.531], [3.671, 7.32, 9.643], [3.307, 0.048, 10.943], [6.226, 5.941, 5.766], [8.746, 0.332, 5.645], [5.327, 4.373, 9.177], [4.026, 6.293, 10.842], [8.416, 2.32, 7.419], [8.996, 0.652, 10.398], [4.176, 3.274, 9.259], [5.539, 1.998, 6.195], [4.389, 0.881, 5.924], [0.539, 6.118, 12.36], [0.208, 8.017, 10.616], [7.682, 1.211, 9.654], [3.386, 0.126, 6.966], [2.907, 1.626, 10.595], [0.446, 5.085, 9.895], [2.026, 5.938, 6.129], [8.477, 10.18, 11.592], [5.579, 7.564, 13.212], [6.811, 3.715, 9.124], [6.88, 1.986, 5.272], [7.811, 8.13, 5.507], [4.512, 8.522, 8.953], [0.859, 4.606, 8.425], [9.717, 1.967, 10.96], [10.129, 2.83, 12.236], [1.22, 8.806, 6.619], [1.191, 5.074, 11.331], [5.287, 5.354, 10.455], [9.922, 4.499, 5.882], [8.8, 5.603, 5.486], [1.813, 5.718, 7.73], [5.887, 7.891, 8.434], [0.155, 7.692, 12.219], [1.018, 3.586, 11.9], [6.571, 8.55, 12.425], [4.932, 5.23, 7.885], [3.539, 5.602, 5.663], [1.957, 9.79, 10.516], [0.072, 1.735, 13.4], [0.9, 5.006, 5.366], [4.508, 9.744, 10.104], [0.742, 9.223, 9.68], [7.856, 8.074, 10.136], [9.043, 7.784, 12.547], [4.967, 3.49, 5.971], [1.839, 7.519, 5.876], [7.299, 5.634, 16.664], [8.409, 1.913, 5.848], [7.998, 6.759, 7.723], [3.024, 1.074, 8.209], [6.245, 5.273, 22.628], [7.357, 3.523, 22.338], [2.262, 5.471, 19.034], [10.078, 0.021, 22.14], [8.628, 5.357, 20.194], [7.687, 1.774, 24.152], [5.978, 1.505, 20.508], [4.878, 1.77, 24.104], [10.077, 3.516, 22.136], [3.581, 0.02, 23.727], [8.843, 3.851, 18.294], [2.109, 0.02, 22.335], [7.358, 0.025, 22.338], [2.934, 8.524, 17.798], [0.993, 1.77, 22.617], [0.748, 8.644, 20.617], [0.995, 8.77, 22.62], [2.436, 8.771, 24.149], [2.436, 1.773, 24.143], [8.833, 3.52, 23.725], [0.995, 5.269, 22.618], [2.557, 1.221, 17.435], [5.666, 0.523, 14.692], [1.213, 7.323, 18.548], [6.246, 8.774, 22.626], [4.87, 8.237, 17.097], [10.086, 7.092, 20.004], [9.035, 3.835, 12.817], [4.829, 0.023, 22.144], [4.996, 6.992, 19.96], [5.826, 9.934, 16.561], [8.832, 0.023, 23.727], [7.689, 5.272, 24.154], [8.198, 8.2, 17.58], [10.13, 1.771, 24.096], [4.879, 5.272, 24.102], [2.107, 7.02, 22.336], [6.242, 1.774, 22.627], [9.961, 8.594, 16.686], [7.052, 8.398, 15.97], [3.581, 7.02, 23.728], [3.579, 3.52, 23.727], [7.275, 10.532, 19.634], [10.076, 7.019, 22.136], [4.879, 8.77, 24.099], [6.477, 3.44, 14.528], [2.436, 5.27, 24.148], [1.927, 7.827, 16.051], [3.579, 8.724, 19.77], [8.835, 7.021, 23.728], [7.689, 8.777, 24.153], [3.187, 3.891, 18.185], [9.678, 3.298, 20.08], [8.721, 1.47, 19.873], [4.828, 7.021, 22.143], [10.131, 5.269, 24.093], [4.828, 3.521, 22.144], [2.108, 3.522, 22.331], [10.131, 8.766, 24.096], [6.213, 3.935, 18.37], [3.826, 2.452, 15.887], [3.595, 5.379, 20.465], [1.409, 0.662, 15.424], [4.341, 10.508, 20.161], [6.135, 5.302, 20.407], [7.357, 7.024, 22.343], [5.631, 6.739, 15.908], [2.735, 4.235, 16.206], [0.688, 5.243, 20.356], [8.837, 8.873, 19.556], [6.338, 1.778, 16.863], [3.743, 6.649, 18.349], [1.216, 2.62, 16.972], [0.054, 10.499, 19.806], [8.269, 4.834, 14.483], [1.63, 10.184, 18.256], [2.657, 9.505, 14.204], [7.511, 5.118, 18.596], [0.357, 6.997, 16.59], [6.096, 8.95, 20.54], [4.743, 8.194, 14.475], [6.442, 6.386, 14.016], [0.718, 2.044, 20.394], [9.986, 6.212, 15.276], [3.403, 1.52, 19.305], [5.58, 2.176, 15.363], [9.413, 6.54, 18.05], [4.681, 3.457, 19.866], [1.307, 5.36, 17.055], [9.393, 2.934, 15.517], [7.668, 10.142, 17.683], [1.547, 3.667, 14.628], [3.646, 10.235, 16.56], [6.772, 6.996, 18.688], [5.472, -0.056, 18.551], [1.067, 8.556, 13.196], [4.189, 5.403, 15.731], [0.494, 2.28, 15.12]]}, "notes_on_the_results": {"known_limit": "Where our DFT code holds a lanthanide's 4f shell in the core, it uses pslibrary's PAW files with an added f projector. That projector was set by agreement with VASP, so a repeat in VASP isn't wholly independent. "}, "run_times": ["melt and quench of 2 cells with the learned potential PET-MAD, 64 runs (170 atoms): 2,054 to 5,430 s each on 4 vCPUs (AMD EPYC, Intel Xeon).", "r²SCAN relaxation in our DFT code, 128 runs (170 atoms): 115 to 960 s each on 16 vCPUs (AMD EPYC, Intel Xeon).", "HSE06 single point in our DFT code, 4 runs (170 atoms): 704 to 1,156 s each on 16 vCPUs (AMD EPYC, Intel Xeon)."]}